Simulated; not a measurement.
{"formula": "Fe2Al3", "space_group": "I4/mmm", "property": "surface energy and work function", "of": {"face": "(1 0 1)", "terminations": ["Fe, with Fe at 0.59 Å beneath it as cut", "Al, with Al at 0.55 Å and Al at 1.10 Å beneath it as cut"]}, "method": {"name": "r²SCAN on a slab", "program": "dft", "known_error": "In our r²SCAN tests on four faces of Fe and Ni, work functions were 0.25 to 1.0 eV too low, and Fe's mean surface energy matched measurement; other magnets' are untested."}, "notes": ["The slab was started in the crystal's magnetic order, and no other was tried at the face.", "The surface stress is rough: in our test on one face of a metal, it went from 0.8 to 1.9 N/m with the mesh and the thickness.", "The moments are sizes, for each element's outermost atoms, however deep those lie. Each is within a sphere whose radius is about 0.4 of its atom's shortest bond, so a change in that bond at the face changes the value by that alone.", "The cut breaks 41.9 Fe–Al (2.43 to 2.97 Å) and 23.3 Al–Al (2.71 to 2.96 Å) bonds per nm², for the two new faces together.", "The slab's two sides differ, so its energy and stress are their means, and any pair of numbers is in the order of the terminations.", "The slab is bare and stoichiometric. A learned potential (PET-OMat) chose its cut and starting positions, from which r²SCAN relaxed it, with its middle held. A reconstruction may have been missed, and no other thickness was tried.", "The remaining notes are on the crystal's structure and ground state.", "r²SCAN puts the magnetic metals Cr, Fe and Co too low in energy beside many of their compounds, so one that has been made can seem unstable, most of all where that element is among its competing phases.", "r²SCAN can give a metal moments that are too large, or that the real one lacks, and can choose the wrong order."], "structure": {"cell": {"a": 2.956, "c": 14.215}, "sites": [["Fe", "4e", 0, 0, 0.3987], ["Al", "2a", 0, 0, 0], ["Al", "4e", 0, 0, 0.1894]], "relaxed_in": "r²SCAN", "starting_structure": "a calculated one from the Alexandria database", "slab": {"atoms": 40, "thickness_A": 11.6, "surface_cell": {"a": 5.91, "b": 7.41, "gamma": 101.5}}}, "values": {"mean_surface_energy_J_per_m2": 2.11, "work_function_eV": [4.32, 3.73], "mean_tensile_surface_stress_averaged_over_directions_N_per_m": 1.1, "outer_atoms_move_out_from_slab_middle_A": [{"Fe": -0.07}, {"Al": 0.02}], "moment_within_spheres_of_topmost_atoms_μB": [{"Fe": 2.68}, {"Fe": 1.22}], "their_moment_within_spheres_in_the_crystal_μB": [{"Fe": 1.23}, {"Fe": 1.23}]}, "ground_state": {"method": "r²SCAN", "program": "dft", "energy_above_hull_meV_per_atom": 56, "magnetic_order": "antiferromagnetic"}, "notes_on_the_results": {"notes": ["Another cut of this face gives 2.05 J/m², as the mean of its two sides.", "Another cut of this face gives 2.13 J/m²."]}, "run_times": {"this_property": ["The learned potential PET-OMat, first guess at the structure, which DFT may not use (10 atoms): 8 s on 4 vCPUs (AMD EPYC).", "The learned potential PET-OMat, screening and relaxations of candidate slabs, 3 runs (at most 96 atoms): from 32 s (1 face) to 1.9 min (14 faces) on 16 vCPUs, summing to 3.5 min.", "r²SCAN relaxation in a fixed cell, 6 runs (spin-polarised, cell with vacuum): from 30 s (20 atoms, 81 k-points, 4 steps) to 8.2 min (50 atoms, 35 k-points, 7 steps) on 16 vCPUs (Intel Xeon), summing to 24 min.", "r²SCAN single point, 10 runs (spin-polarised): from 28 s (20 atoms, 169 k-points, cell with vacuum) to 11 min (40 atoms, 80 k-points, cell with vacuum) on 16 vCPUs (Intel Xeon), summing to 42 min.", "Together these used 18 vCPU-hours.", "These runs were for 6 cuts of its faces together."]}}